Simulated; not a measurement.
{"series": "On fluorinated α-Al₂O₃(0001), with 15.3 F per nm², Al(CH₃)₃ hands one CH₃ after another to one Al atom", "what_changes": "the number that the atom has already", "about": "These values are gathered from the members' own records, and the series may have further members that aren't given here. A pair of members is compared in the methods that have both. The methods disagree on it if two put it in opposite orders, each by more than any stated margin, and it's otherwise too close to tell if one is within that margin. Signs are counted likewise. A percentage is null where the mean size is within the margin. Agreement between methods doesn't show that they're right.", "quantities": [{"quantity": "the adsorption energy, in eV", "methods_and_checks": ["A model of a step in thermal atomic layer etching. Materials and reagents are varied systematically, so this pair needn't be a known or workable etch. A star marks what is bound to the surface. Each gas is the one written molecule, though some would condense or form dimers, as those of Al and Ga do strongly. Plane-wave PAW DFT on slabs in the DFT code, with no zero-point terms. A learned potential proposed the structures, r²SCAN+rVV10 converged them, and any other method is a single point on those. This sort missed our check against the temperatures at which chlorosilanes begin to exchange Cl for F on fluoride powders, which tests only an order. Over 14 cases, the path's highest point over the free reagent in r²SCAN+rVV10 put 16 of 22 like pairs (73%) in the measured order, where the mark was 75% and chance gives 50%. No other reagent or sort of surface was tested. Si(CH₃)₄, which doesn't react, lay above SiCl₄ on 5 of the 5 fluorides that have both values, where the mark was 5 of 6. No single step's measured barrier was found. RPBE has no dispersion term, so can put a state that dispersion binds, as it does a large adsorbed molecule, far too high. The methods' agreement is therefore also counted without it. A search with twice the effort and another seed led DFT to a highest saddle or a product over 0.1 eV lower in 8 of 28 repeated cases (by up to 1.19 eV), and to another sort of outcome in 3. On bare oxides alone, it found a lower one in 4 of 7. "], "members": [{"member": "0", "note": "F* + Al(CH₃)₃ → CH₃* + AlF(CH₃)₂. Its own record lists a doubt.", "r²SCAN+rVV10": -0.4, "HSE06-D3(BJ)": -0.49, "rev-vdW-DF2": -0.34, "RPBE": 0.23, "ωB97M-V": -0.43}, {"member": "1", "note": "F* + Al(CH₃)₃ → CH₃* + AlF(CH₃)₂. Its own record lists a doubt.", "r²SCAN+rVV10": -0.45, "HSE06-D3(BJ)": -0.53, "rev-vdW-DF2": -0.38, "RPBE": 0.26, "ωB97M-V": -0.48}, {"member": "2", "note": "F* + Al(CH₃)₃ → CH₃* + AlF(CH₃)₂. The forms with several ligands are from one search alone. Its own record lists a doubt.", "r²SCAN+rVV10": -0.48, "HSE06-D3(BJ)": -0.57, "rev-vdW-DF2": -0.42, "RPBE": 0.27, "ωB97M-V": -0.52}], "agreement": {"margin": 0.03, "all methods but RPBE": {"on_each_member's_sign": {"agree": 3, "disagree": 0}, "on_each_pair's_order": {"agree": 2, "disagree": 0, "too_close_to_tell": 1}}, "all methods": {"on_each_member's_sign": {"agree": 0, "disagree": 3}, "on_each_pair's_order": {"agree": 0, "disagree": 1, "too_close_to_tell": 2}}, "HSE06-D3(BJ) against r²SCAN+rVV10": {"on_each_member's_sign": {"agree": 3, "disagree": 0}, "on_each_pair's_order": {"agree": 2, "disagree": 0, "too_close_to_tell": 1}, "mean_difference": -0.0867, "mean_absolute_difference_as_percent_of_the_mean_size": 19.5, "mean_absolute_difference_in_changes_between_members_as_percent_of_their_mean_size": 12.5}, "rev-vdW-DF2 against r²SCAN+rVV10": {"on_each_member's_sign": {"agree": 3, "disagree": 0}, "on_each_pair's_order": {"agree": 2, "disagree": 0, "too_close_to_tell": 1}, "mean_difference": 0.0633, "mean_absolute_difference_as_percent_of_the_mean_size": 14.3, "mean_absolute_difference_in_changes_between_members_as_percent_of_their_mean_size": 12.5}, "ωB97M-V against r²SCAN+rVV10": {"on_each_member's_sign": {"agree": 3, "disagree": 0}, "on_each_pair's_order": {"agree": 2, "disagree": 0, "too_close_to_tell": 1}, "mean_difference": -0.0333, "mean_absolute_difference_as_percent_of_the_mean_size": 7.5, "mean_absolute_difference_in_changes_between_members_as_percent_of_their_mean_size": 12.5}, "RPBE against r²SCAN+rVV10": {"on_each_member's_sign": {"agree": 0, "disagree": 3}, "on_each_pair's_order": {"agree": 0, "disagree": 1, "too_close_to_tell": 2}, "mean_difference": 0.697, "mean_absolute_difference_as_percent_of_the_mean_size": 157.1, "mean_absolute_difference_in_changes_between_members_as_percent_of_their_mean_size": 150.0}}}, {"quantity": "the reaction energy, in eV", "methods_and_checks": ["A model of a step in thermal atomic layer etching. Materials and reagents are varied systematically, so this pair needn't be a known or workable etch. A star marks what is bound to the surface. Each gas is the one written molecule, though some would condense or form dimers, as those of Al and Ga do strongly. Plane-wave PAW DFT on slabs in the DFT code, with no zero-point terms. A learned potential proposed the structures, r²SCAN+rVV10 converged them, and any other method is a single point on those. This sort missed our check against the temperatures at which chlorosilanes begin to exchange Cl for F on fluoride powders, which tests only an order. Over 14 cases, the path's highest point over the free reagent in r²SCAN+rVV10 put 16 of 22 like pairs (73%) in the measured order, where the mark was 75% and chance gives 50%. No other reagent or sort of surface was tested. Si(CH₃)₄, which doesn't react, lay above SiCl₄ on 5 of the 5 fluorides that have both values, where the mark was 5 of 6. No single step's measured barrier was found. RPBE has no dispersion term, so can put a state that dispersion binds, as it does a large adsorbed molecule, far too high. The methods' agreement is therefore also counted without it. A search with twice the effort and another seed led DFT to a highest saddle or a product over 0.1 eV lower in 8 of 28 repeated cases (by up to 1.19 eV), and to another sort of outcome in 3. On bare oxides alone, it found a lower one in 4 of 7. "], "members": [{"member": "0", "note": "F* + Al(CH₃)₃ → CH₃* + AlF(CH₃)₂. The surface after is in the lowest form that was found with the ligand on that atom, and not the path's own. Its own record lists a doubt.", "r²SCAN+rVV10": 0.85, "rev-vdW-DF2": 0.76, "RPBE": 0.97, "HSE06-D3(BJ)": 0.75, "ωB97M-V": 0.79}, {"member": "1", "note": "F* + Al(CH₃)₃ → CH₃* + AlF(CH₃)₂. The forms with several ligands are from one search alone. The surface after is in the lowest form that was found with the ligand on that atom, and not the path's own. Its own record lists a doubt.", "r²SCAN+rVV10": 1.13, "rev-vdW-DF2": 1.04, "RPBE": 1.29, "HSE06-D3(BJ)": 1.02, "ωB97M-V": 1.06}, {"member": "2", "note": "F* + Al(CH₃)₃ → CH₃* + AlF(CH₃)₂. The surface after is in the lowest form that was found with the ligand on that atom, and not the path's own. Its own record lists a doubt.", "r²SCAN+rVV10": 1.44, "HSE06-D3(BJ)": 1.29, "ωB97M-V": 1.37}]}]}